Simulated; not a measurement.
{"material": "amorphous Si₆₀Ba₄₀ oxynitride with 20% N", "family": "silicate glasses and oxynitrides", "design": {"base": "Si", "second": "Ba", "second_percent": 40, "third": null, "third_percent": 0, "fourth": null, "fourth_percent": 0, "nitrogen": 20}, "nominal_atomic_percent": {"Ba": 16.3, "N": 11.85, "O": 47.41, "Si": 24.44}, "method": "One cell of this glass, which learned potentials quenched from the melt and DFT then relaxed. One cell's values scatter about the glass's. Springs kept the hot anions from pairing. So fast a quench leaves more disorder than a real glass has, and the composition may really crystallise or unmix. VASP then calculated the cells in r²SCAN+rVV10 at one k-point, without spin. A cell counts as relaxed if no force is over 0.15 eV/Å. A learned potential proposes how the ions follow a strain or a field, and directions in which it slides are pinned. That can leave one cell's modulus a fifth too high. The moduli are Voigt's averages, an upper bound. Neighbours are counted within 1.32 times the cation's usual distance to its three nearest anions, and their means are over the cations. The mean bond length averages each kind of bond's median. The formation energy is from the elements' crystals and molecules, whose runs had their own cutoff and k-meshes, with no correction. The electrons' responses are plain r²SCAN's. The spectrum is of independent electrons on a finer mesh, with the empty bands raised by HSE06's shift. Tauc's line is fitted where α is 30,000 to 200,000 per cm, and no gap is given where it ends well below the cells' lowest transitions. The index is at 633 nm, from ε∞ in a finite field, with that spectrum's dispersion.", "check_against_measurements": {"summary": "Against measurements on dense films and bulk glasses of oxides and oxynitrides, this method's mean error, and its root-mean-square error in a change, were: density 1% low and 5% (45 cases); Young's modulus 18% low and 21% (29 cases); index 1% high and 3% (34 cases); dielectric constant κ 3% low and 37% (76 cases); Tauc gap 13% low and 23% (31 cases, and 1 with no value). Over amorphous materials of all sorts, they were 1% high and 2% for 50 bond lengths, and 1% high and 13% for 53 coordination numbers. No formation energy or thermal conductivity was compared.", "properties": {"density": {"bar": "met", "least_change_taken_as_resolved": "12%"}, "Young's modulus": {"bar": "missed, with an error in a change of 21% (23% among films), against a bar of 11% and 64% for predicting no change", "least_change_taken_as_resolved": "26%"}, "refractive index": {"bar": "missed, with an error in a change of 4.1% among films, against a bar of 3.5% and 19% for predicting no change", "least_change_taken_as_resolved": "7%"}, "dielectric constant κ": {"bar": "missed, with an error in a change of 37% (45% among films), against a bar of 15% and 90% for predicting no change", "least_change_taken_as_resolved": "45%"}, "Tauc gap": {"bar": "missed, with an error in a change of 23%, against a bar of 9% and 39% for predicting no change", "least_change_taken_as_resolved": "26%"}, "mean bond length": {"bar": "missed, with an error in a change of 2.7% among films, against a bar of 2% and 22% for predicting no change", "least_change_taken_as_resolved": "4%"}, "mean coordination number": {"bar": "missed, with an error in a change of 13% (15% among films), against a bar of 10% and 69% for predicting no change", "least_change_taken_as_resolved": "17%"}}}, "atoms_in_the_cell": {"Ba": 16, "N": 12, "O": 48, "Si": 25}, "density_g_per_cm3": 3.986, "youngs_modulus_gpa": 55.755, "mean_coordination": 5.341, "mean_bond_length_angstrom": 2.294, "formation_energy_ev_per_atom": -2.701, "static_dielectric_constant": 11.327, "refractive_index": 1.736, "tauc_gap_ev": 4.919, "bulk_modulus_gpa": 49.901, "shear_modulus_gpa": 21.219, "electronic_dielectric_constant": 2.945, "hse06_gap_between_levels_at_gamma_ev": 4.148, "failures": [], "structure_from_the_learned_potential": {"cubic_cell_side_angstrom": 11.726, "positions_angstrom": {"Ba": [[2.862, 3.966, 6.992], [10.072, 5.833, 10.507], [9.125, 3.241, 1.718], [0.111, 10.63, 11.241], [4.011, 10.568, 10.813], [4.683, 2.577, 10.833], [7.18, 9.096, 1.164], [4.074, 6.885, 10.036], [10.74, 5.764, 5.908], [1.722, 1.937, 1.168], [3.827, 10.801, 3.342], [4.073, 6.558, 4.123], [8.213, 11.7, 4.422], [8.413, 0.677, 11.018], [11.484, 8.647, 2.815], [1.536, 0.542, 5.868]], "N": [[2.15, 0.595, 10.639], [5.631, 11.078, 5.444], [0.25, 7.833, 7.191], [6.131, 2.233, 5.951], [6.708, 10.288, 7.908], [0.098, 10.681, 7.476], [11.192, 0.866, 9.386], [2.394, 9.613, 6.341], [2.166, 8.632, 0.069], [8.341, 6.158, 1.005], [1.426, 2.575, 4.002], [10.457, 1.411, 3.543]], "O": [[5.857, 2.231, 3.256], [8.643, 2.919, 6.355], [9.767, 3.064, 10.775], [6.0, 0.35, 10.005], [6.662, 6.293, 8.472], [1.734, 5.389, 4.705], [6.099, 7.263, 11.463], [8.385, 8.266, 8.28], [7.837, 6.73, 6.125], [9.765, 10.647, 2.581], [4.733, 4.551, 8.948], [4.523, 4.172, 4.723], [10.071, 0.826, 6.888], [4.012, 1.494, 5.092], [11.347, 4.177, 3.453], [8.25, 4.787, 3.491], [6.794, 2.007, 0.813], [9.269, 5.826, 8.136], [4.963, 8.571, 6.383], [4.32, 1.043, 1.412], [6.118, 5.449, 1.77], [0.962, 5.303, 7.786], [2.019, 4.532, 2.204], [10.454, 3.16, 8.246], [0.619, 11.279, 2.436], [0.664, 2.889, 10.159], [11.24, 8.055, 11.41], [1.101, 6.086, 0.298], [10.61, 0.828, 0.894], [9.322, 10.734, 8.685], [6.511, 11.539, 2.339], [11.163, 2.931, 5.748], [2.927, 7.111, 7.464], [6.723, 4.825, 10.713], [4.829, 0.639, 7.689], [7.421, 1.163, 7.971], [7.368, 9.141, 5.378], [2.418, 8.523, 2.912], [9.603, 7.896, 4.476], [1.86, 1.777, 8.028], [1.342, 7.154, 9.644], [7.788, 9.804, 10.479], [4.47, 9.162, 1.44], [3.206, 4.454, 11.621], [3.424, 6.642, 1.415], [7.078, 3.661, 8.307], [7.186, 7.229, 3.519], [3.871, 9.167, 8.732]], "Si": [[8.033, 9.709, 8.906], [10.845, 2.547, 9.725], [8.074, 7.734, 4.852], [5.153, 2.746, 4.61], [8.068, 6.765, 7.752], [7.581, 5.859, 2.555], [1.021, 7.548, 11.221], [7.271, 2.567, 7.139], [5.87, 1.242, 1.9], [1.313, 6.834, 7.996], [0.866, 9.337, 6.999], [10.611, 11.564, 8.115], [6.141, 9.748, 6.331], [1.297, 1.419, 9.495], [3.513, 8.713, 7.246], [3.088, 8.299, 1.449], [11.45, 2.604, 4.123], [6.293, 4.833, 9.089], [6.787, 5.938, 0.28], [5.147, 0.788, 6.088], [10.817, 0.176, 2.387], [6.21, 0.127, 8.453], [2.469, 5.399, 0.91], [10.102, 2.446, 6.855], [1.343, 4.25, 3.667]]}}, "structure_relaxed_by_dft": {"cubic_cell_side_angstrom": 11.691, "positions_angstrom": {"Ba": [[2.845, 3.952, 6.949], [10.056, 5.801, 10.451], [9.137, 3.241, 1.739], [0.153, 10.594, 11.2], [4.059, 10.549, 10.797], [4.696, 2.576, 10.767], [7.167, 9.04, 1.205], [4.076, 6.861, 10.012], [10.678, 5.736, 5.863], [1.72, 1.97, 1.145], [3.73, 10.815, 3.303], [4.019, 6.618, 4.183], [8.194, 11.675, 4.393], [8.407, 0.583, 11.12], [11.436, 8.566, 2.741], [1.51, 0.522, 5.874]], "N": [[2.159, 0.594, 10.61], [5.579, 11.056, 5.411], [0.208, 7.778, 7.21], [6.095, 2.257, 5.898], [6.674, 10.263, 7.878], [0.053, 10.625, 7.456], [11.155, 0.855, 9.369], [2.344, 9.548, 6.331], [2.182, 8.607, 0.063], [8.334, 6.128, 1.018], [1.467, 2.58, 4.028], [10.477, 1.368, 3.576]], "O": [[5.804, 2.213, 3.227], [8.634, 2.931, 6.275], [9.703, 3.032, 10.772], [6.041, 0.385, 9.967], [6.618, 6.297, 8.422], [1.692, 5.414, 4.708], [6.091, 7.231, 11.435], [8.372, 8.249, 8.244], [7.813, 6.712, 6.093], [9.773, 10.623, 2.495], [4.715, 4.525, 8.898], [4.472, 4.198, 4.673], [10.035, 0.825, 6.87], [3.969, 1.519, 5.077], [11.33, 4.148, 3.424], [8.237, 4.772, 3.516], [6.781, 2.052, 0.788], [9.23, 5.795, 8.102], [4.927, 8.541, 6.367], [4.323, 1.015, 1.365], [6.108, 5.381, 1.753], [0.923, 5.24, 7.793], [2.065, 4.523, 2.226], [10.378, 3.142, 8.241], [0.689, 11.227, 2.46], [0.638, 2.886, 10.147], [11.206, 8.03, 11.426], [1.113, 6.07, 0.351], [10.704, 0.882, 0.91], [9.257, 10.73, 8.712], [6.57, 11.529, 2.267], [11.16, 2.93, 5.75], [2.895, 7.059, 7.449], [6.717, 4.809, 10.654], [4.816, 0.662, 7.665], [7.409, 1.172, 7.872], [7.323, 9.122, 5.345], [2.401, 8.491, 2.907], [9.554, 7.874, 4.411], [1.834, 1.777, 7.999], [1.326, 7.099, 9.64], [7.715, 9.738, 10.463], [4.47, 9.155, 1.463], [3.21, 4.441, 11.576], [3.456, 6.631, 1.418], [7.082, 3.677, 8.238], [7.123, 7.194, 3.506], [3.824, 9.133, 8.721]], "Si": [[7.978, 9.674, 8.888], [10.783, 2.525, 9.716], [8.026, 7.716, 4.817], [5.107, 2.768, 4.57], [8.037, 6.752, 7.72], [7.549, 5.819, 2.557], [1.023, 7.519, 11.213], [7.255, 2.589, 7.063], [5.867, 1.251, 1.862], [1.282, 6.772, 7.993], [0.825, 9.276, 7.006], [10.549, 11.528, 8.107], [6.095, 9.73, 6.304], [1.292, 1.425, 9.477], [3.474, 8.668, 7.233], [3.096, 8.278, 1.448], [11.456, 2.585, 4.128], [6.277, 4.825, 9.035], [6.786, 5.899, 0.277], [5.117, 0.811, 6.056], [10.857, 0.175, 2.389], [6.213, 0.153, 8.408], [2.502, 5.385, 0.927], [10.073, 2.446, 6.831], [1.364, 4.244, 3.674]]}}, "run_times": ["melt and quench on the learned potential PET-MAD-S 1.6 (with VASP's single points, to correct its pressure), 6 runs (100 to 103 atoms): 4,099 to 9,682 s each on 4 vCPUs (AMD EPYC, Intel Xeon).", "r²SCAN+rVV10 relaxation in VASP, 6 runs (100 to 103 atoms): 643 to 1,354 s each on 16 vCPUs (AMD EPYC, Intel Xeon).", "r²SCAN response to a field in VASP, 4 runs (100 to 103 atoms): 866 to 1,842 s each on 16 vCPUs (AMD EPYC, Intel Xeon).", "r²SCAN+rVV10 force constants in VASP, 4 runs (100 to 103 atoms): 587 to 1,056 s each on 16 vCPUs (AMD EPYC, Intel Xeon).", "r²SCAN+rVV10 elastic constants in VASP, 5 runs (100 to 103 atoms): 969 to 1,744 s each on 16 vCPUs (AMD EPYC, Intel Xeon).", "HSE06 levels in VASP, 4 runs (100 to 103 atoms): 194 to 288 s each on 16 vCPUs (AMD EPYC, Intel Xeon).", "r²SCAN optical spectrum in VASP, 4 runs (100 to 103 atoms): 901 to 1,084 s each on 16 vCPUs (AMD EPYC, Intel Xeon).", "r²SCAN+rVV10 elastic constants in VASP, with no result: 1,697 s on 16 vCPUs (AMD EPYC)."]}